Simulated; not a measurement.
{"formula": "RbMgF3", "space_group": "P6_3/mmc", "property": "point defect", "of": {"defect": "F vacancy", "site": ["F", "6h", 0.5202, 0.0404, 0.25]}, "method": {"name": "HSE06 supercell at one k-point, with the atoms held where r²SCAN left them after a search in PBEsol, and corrected for its size", "program": "VASP 6.6.1, with our DFT code for the band gap and the permittivities, and pydefect 0.10.1 for the correction", "known_error": "Seven anion vacancies' levels were 0.5 eV from measured ones on average."}, "notes": ["The remaining notes are on the crystal's structure and ground state.", "The gap of a halide in r²SCAN is typically 25 to 35% too narrow, by our tests."], "caution": "Some of these results are doubtful; see the notes after them.", "values": {"host_band_gap_eV": 9.3, "stable_charges": [1, 0, -1], "further_charges_may_be_stable": true, "transition_levels": [{"charges": "+1/0", "above_valence_band_eV": 7.27, "below_conduction_band_eV": 2.03}, {"charges": "0/-1", "above_valence_band_eV": 8.7, "below_conduction_band_eV": 0.6}]}, "structure": {"cell": {"a": 5.827, "c": 14.191}, "sites": [["Rb", "2b", 0, 0, 0.25], ["Rb", "4f", "1/3", "2/3", 0.0977], ["Mg", "2a", 0, 0, 0], ["Mg", "4f", "1/3", "2/3", 0.6528], ["F", "6h", 0.5202, 0.0404, 0.25], ["F", "12k", 0.1659, 0.3318, 0.5797]], "relaxed_in": "r²SCAN", "starting_structure": "a calculated one from the Materials Project"}, "ground_state": {"method": "r²SCAN", "program": "our DFT code", "energy_above_hull_meV_per_atom": 0, "magnetic_order": "none"}, "notes_on_the_results": {"notes": ["Charges from +1 to −1 were calculated, in a supercell of 90 atoms whose images lie 10.1 Å apart. There, at one mean-value k-point, away from Γ, VASP relaxed seven defect structures with PBEsol, and then, with r²SCAN, the best at each charge that the defect held. A relaxation stops, often at its first step in the second functional, once it is predicted to gain under 4 meV more in the first or 8 meV in the second, and that gain is counted. One that runs out of steps may have up to 50 meV left. The size correction (after Kumagai and Oba) uses a static permittivity of 5.6 to 6.0 by axis. Of two sites it is on the one that is lowest at a charge of +1, by 0.59 eV in PBEsol. Its other charges were started only there, and on another site its levels may differ.", "VASP then ran HSE06 on three of the defect's structures and on the perfect cell, with the atoms held. Those are the states that were stable in r²SCAN or might become so, and the hybrid hasn't tested any other charge. The valence-band top is the perfect cell's highest level, moved by r²SCAN's step from its k-point to the true top, and the gap of 9.3 eV is HSE06's by our DFT code.", "As the Fermi level rises through the gap, the defect's charge seems to go from +1 to 0, then −1. (+1/0) lies 7.27 eV above the valence-band top and 2.03 eV below the conduction-band bottom. (0/−1) lies 8.70 eV above the valence-band top and 0.60 eV below the conduction-band bottom.", "Counting from the valence-band top, the study from r²SCAN's energies, in the same gap, has (+1/0) at 7.20 eV; (0/−1) at 8.81 eV.", "At a charge of +1, its 2 nearest Mg (at first 2.02 Å away) move about 0.15 Å outwards. At a charge of 0, with one unpaired electron and 84% of the atoms' spin on four Rb, two Mg and two F, its 2 nearest Mg (at first 2.02 Å away) move about 0.05 Å outwards. At a charge of −1, its 2 nearest Mg (at first 2.02 Å away) move about 0.1 Å inwards.", "The study in r²SCAN has these doubts, which the hybrid hasn't tested. A separate search, for the crystal's doping limits, found this defect lower, with a formation energy at the valence-band top of 9.68 eV at a charge of −1, though perhaps on another site. So a stable charge or a level may be missing or wrong here.", "HSE06 often makes so wide a gap too narrow, by a few tenths of an eV or, in the widest, by over 2 eV, so levels may lie further from one edge or both than is given, and one just inside the true gap may be missed.", "Another form of this crystal is 4 meV per atom lower, so this one may be unstable to a distortion that this supercell can't hold."]}, "run_times": {"this_property": ["Our DFT code, r²SCAN single point (30 atoms, 32 k-points): 17 s on 4 vCPUs (AMD EPYC).", "Our DFT code, HSE06 single point (30 atoms, 32 k-points): 97 s on 16 vCPUs (AMD EPYC).", "Our DFT code, r²SCAN single point with band energies (30 atoms, 50 k-points, bands at 4 k-points): 20 s on 4 vCPUs (AMD EPYC).", "Our DFT code, r²SCAN DFPT Γ-point phonons, permittivity and Born charges with their ground state (30 atoms, 32 k-points, further k-points of its own for the field's response): 47 s on 16 vCPUs (AMD EPYC).", "pydefect, finite-size charge corrections, 8 runs: 2 to 4 s each on 4 vCPUs, summing to 20 s.", "Its runs, timed or not, include those on the perfect crystal, and the semilocal search for the defect's structures."]}}